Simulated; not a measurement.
{"formula": "ZrNb2Al", "space_group": "P4/mmm", "property": "orbital make-up of the electronic states", "method": {"name": "r²SCAN, with Löwdin's projections of the states", "program": "our DFT code", "known_error": "In our tests on 61 crystals, our DFT code and VASP agreed within 0.05 eV on a centre and 1 point on a share nine times in ten, but another choice of orbitals often changes a share by 10 to 60% of itself, and typically moves a centre by 0.1 eV, or by 0.3 for an early metal's d and 0.7 for a metal's p."}, "notes": ["Our DFT code projects the states on free atoms' orbitals, made orthogonal by Löwdin's method, and our own script averages over energy, so counts and shares are approximate.", "A shell's centre is the mean energy of the middle 80% of its filled states, over all its element's atoms, and its marks are the means around their 10% and 90% points. Its count includes its share of the bonds, so a formally empty shell has one too.", "Energies are from the Fermi level, and states are counted down to −17 eV. A shell may have gaps between its marks, so its centre is a mean and needn't be a level. Weight in a distant band can pull a mark far out, and the centre too.", "Densities of states are of both spins, and are converged to about 5%, except beside narrow peaks and in dips. Those at the Fermi level are averaged over about 0.1 eV, so beside a steep edge they take in its tail.", "The rest of the states lies in shells that aren't named, such as most elements' outer s, or in no orbital, as between the atoms. Most metals' empty p shells aren't projected on, so their neighbours' counts and shares take in part of that weight."], "values": {"filled_shells": {"Zr 4d": {"electrons_per_atom": 3.1, "centre_eV": -1.8, "lower_mark_eV": -4.1, "upper_mark_eV": -0.4}, "Nb 4d": {"electrons_per_atom": 4.3, "centre_eV": -1.69, "lower_mark_eV": -3.6, "upper_mark_eV": -0.4}, "Al 3p": {"electrons_per_atom": 2.3, "centre_eV": -2.31, "lower_mark_eV": -4.1, "upper_mark_eV": -0.6}}, "states_at_the_fermi_level_per_eV_per_atom": 0.97, "mean_states_per_eV_per_atom_in_ranges_from_the_fermi_level": {"−1.5 to 0 eV": 1.02, "−0.3 to 0 eV": 0.97, "0 to 0.3 eV": 0.83, "0 to 1.5 eV": 0.62}, "shares_at_the_fermi_level_percent": {"Nb 4d": 56, "Zr 4d": 27, "Al 3p": 9, "the rest": 7}, "states_at_the_fermi_level_per_eV_per_atom_of_its_element": {"Zr 4d": 1.05, "Nb 4d": 1.1, "Al 3p": 0.37}}, "structure": {"cell": {"a": 4.017, "c": 4.615}, "sites": [["Zr", "1a", 0, 0, 0], ["Nb", "2e", 0, 0.5, 0.5], ["Al", "1c", 0.5, 0.5, 0]], "relaxed_in": "r²SCAN", "starting_structure": "a calculated one from the Alexandria database"}, "ground_state": {"method": "r²SCAN", "program": "our DFT code", "energy_above_hull_meV_per_atom": 95, "magnetic_order": "none"}, "notes_on_the_results": {"notes": ["Within 1.5 eV of the Fermi level the density of states, per eV and atom and averaged over about 0.1 eV, is highest (1.12) at −1.00 eV. Within 1.5 eV of the Fermi level it is lowest (0.40) at +0.85 eV."]}, "run_times": {"this_property": ["Our DFT code, r²SCAN single point with density of states (4 atoms, 648 k-points, 3,584-point k-mesh for the density of states): 32 s on 4 vCPUs (Intel Xeon)."]}}